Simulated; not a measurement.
{"formula": "Ba3Sr", "space_group": "P4/mmm", "property": "Bader charges", "method": {"name": "r²SCAN, with Bader's analysis of the density", "program": "our DFT code", "known_error": "In our tests on over 100 crystals, our DFT code's and VASP's mean charges of an element differed by 0.01 e in the median, and by about 0.3 e at most, in perchlorates, where our DFT code's match a calculation with all the electrons."}, "notes": ["Sites are numbered by element in the order of the structure's list, and are given only where an element's atoms differ by 0.05 e or more.", "A Bader charge is not an oxidation state: in a salt it's usually smaller, and in an alloy it also counts how the atoms share the space.", "Our own script averages the atoms' charges, and gives any maximum of the density on a bond between two like atoms of a non-metal or metalloid to those atoms."], "caution": "Some of these results are doubtful; see the notes after them.", "structure": {"cell": {"a": 5.031, "c": 10.264}, "sites": [["Ba", "1a", 0, 0, 0], ["Ba", "2h", 0.5, 0.5, 0.2594], ["Sr", "1b", 0, 0, 0.5]], "relaxed_in": "r²SCAN", "starting_structure": "a calculated one from the Alexandria database"}, "values": {"mean_charges_e": null}, "ground_state": {"method": "r²SCAN", "program": "our DFT code", "energy_above_hull_meV_per_atom": 0, "magnetic_order": "ferromagnetic"}, "notes_on_the_results": {"notes": ["A run for this analysis departs from the ground state's: the energy differs by over 25 meV per atom and a moment differs by 0.16 μB. So one of the two isn't converged, or they are in different states. For that reason its figures, which follow, don't count as the crystal's values.", "Bader charges, in e, as each element's mean: Ba +0.18 and Sr −0.53.", "Where an element's atoms differ, their charges by site are: Ba1 +0.03 and Ba2 +0.25.", "The atoms' regions have mean volumes, in Å³, of: Ba 62.1 and Sr 73.7.", "The remaining notes are on the crystal's structure and ground state.", "DFT often gives a metal weak moments that the real one lacks, so this one's may not be real."]}, "run_times": {"this_property": ["Our DFT code, r²SCAN single point with Bader charges (4 atoms, 800 k-points, spin-polarised): 3.4 min on 4 vCPUs (AMD EPYC)."]}}